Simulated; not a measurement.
{"formula": "MoO3", "space_group": "Pnma", "property": "relaxed structure and ground state", "method": {"name": "LAK", "program": "VASP 6.6.1", "in_general": "The crystal is relaxed with density functional theory in VASP, a plane-wave PAW code, using LAK, a meta-GGA functional, with spin. DFT starts from a learned potential's guess (PET-MAD or PET-OMat) where that lies near the starting structure, and from the starting structure too where the guess goes far. A few collinear magnetic orders are tried wherever a moment survives, and the relaxation keeps the starting symmetry unless such an order lowers it. All this is at 0 K, for perfectly ordered crystals, without zero-point energy, spin–orbit coupling, a Hubbard U or long-range dispersion forces. VASP gives the energies, forces and stresses, and our own optimiser moves the atoms and the cell, with the stress corrected for the finite cutoff."}, "structure": {"cell": {"a": 14.116, "b": 3.671, "c": 4.006}, "sites": [["Mo", "4c", 0.1048, 0.25, 0.0907], ["O", "4c", 0.0902, 0.25, 0.5193], ["O", "4c", 0.2223, 0.25, 0.0405], ["O", "4c", 0.4347, 0.25, 0.5017]], "relaxed_in": "LAK", "starting_structure": "a measured one from the Crystallography Open Database", "before_relaxation": {"space_group": "Pnma", "cell": {"a": 13.86, "b": 3.697, "c": 3.962}, "sites": [["Mo", "4c", 0.1013, 0.25, 0.085], ["O", "4c", 0.0881, 0.25, 0.5211], ["O", "4c", 0.2212, 0.25, 0.0348], ["O", "4c", 0.4361, 0.25, 0.5019]]}}, "values": {"volume_Å3_per_atom": 12.98, "density_g_per_cm3": 4.6, "formation_energy_eV_per_atom": -2.143, "band_gap_eV": 2.8, "least_direct_gap_eV": 3.54, "magnetic_order": "none"}, "measured": ["Measured at an unlisted temperature: a = 13.860 Å, b = 3.697 Å and c = 3.962 Å (Sitepu, Powder Diffraction, 2009; COD 9014987). The relaxed volume is 2.2% larger. In the measured cell, the relaxed fractional coordinates put every atom within 0.06 Å of its measured place."], "notes_on_the_results": {"notes": ["Relaxed MoO₃: space group Pnma, 16 atoms in the primitive cell, 12.98 Å³ per atom, 4.60 g/cm³", "Neighbours: Mo has 6 O (2 at 1.67 to 1.73, 2 at 1.95 and 2 at 2.30 to 2.43 Å, the nearest two 104° apart) [MoO₆ octahedron, uneven bonds, angles 72 to 105°]. O1 has 2 Mo at 1.73 and 2.30 Å (168° apart). O2 has 1 Mo at 1.67 Å. O3 has 3 Mo (2 at 1.95 and 1 at 2.43 Å, the nearest two 140° apart). The shortest Mo–Mo distance is 3.56 Å.", "The strongest bonds, judged by their lengths, form layers, and the shortest contact between those is O–O at 2.83 Å.", "Formation energy: −2.143 eV per atom, from bcc Mo (space group Im-3m) and O₂ molecules.", "Magnetism: no moments survive from a start with parallel spins.", "Band gap (LAK): 2.80 eV, indirect, from the zone-boundary point k = (0, 0.5, 0.5) to Γ. The least direct gap is 3.54 eV, at the zone-boundary point k = (0, 0.5, 0.5). Here k is in the reciprocal axes of the conventional cell."]}, "run_times": {"this_calculation": ["VASP, LAK single point (16 atoms, 24 k-points, spin-polarised, light settings): 3.9 min on 4 vCPUs (AMD EPYC).", "The learned potential PET-OMat, finite-difference Hessian to precondition DFT's relaxation, 2 runs (16 atoms): 7 s each on 4 vCPUs (AMD EPYC).", "VASP, LAK relaxation (16 atoms, 24 k-points, 5 steps): 9.7 min on 4 vCPUs (AMD EPYC).", "VASP, LAK relaxation (16 atoms, 112 k-points, 3 steps): 5.1 min on 16 vCPUs (AMD EPYC).", "VASP, LAK single point with band energies (16 atoms, 50 k-points, bands at 93 k-points): 7.8 min on 16 vCPUs (AMD EPYC).", "Together these used 4.4 vCPU-hours."]}}